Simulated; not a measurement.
{"formula": "YSeS", "space_group": "Immm", "property": "lattice thermal conductivity", "of": {"temperature_K": 300}, "method": {"name": "harmonic phonons by finite displacements in r²SCAN", "program": "Our DFT code for the forces and phonopy 4.13 for the interpolation, with our own scripts for the force constants and sums", "known_error": "In our tests of r²SCAN, 11 of 136 crystals with a measured structure had an imaginary mode, and in 7 crystals whose lowest mode was at 20i to 73i cm⁻¹, VASP's lay within 9 cm⁻¹ of it."}, "notes": ["Wavevectors q are in the reciprocal axes of the conventional cell."], "values": {"conductivity_W_per_m_K": null}, "structure": {"cell": {"a": 4.036, "b": 5.431, "c": 13.13}, "sites": [["Y", "4i", 0, 0, 0.3449], ["Se", "4g", 0, 0.2801, 0], ["S", "4j", 0.5, 0, 0.2116]], "relaxed_in": "r²SCAN", "starting_structure": "a calculated one from the Alexandria database"}, "ground_state": {"method": "r²SCAN", "program": "our DFT code", "energy_above_hull_meV_per_atom": 16, "magnetic_order": "none"}, "notes_on_the_results": {"notes": ["No conductivity was calculated, since the Boltzmann equation needs every phonon to be real.", "There are imaginary modes at 3 of the 5 wavevectors that were calculated. The lowest calculated mode is 97i cm⁻¹ at the zone-boundary point q = (0, 0, 1). It has 100% of its kinetic energy on Se, and moves the atoms mostly along a. Se moves furthest. So the crystal would distort at 0 K, unless zero-point motion prevents it. Heat can make such a structure stable, which harmonic phonons can't show.", "The remaining notes are on the crystal's structure and ground state.", "An estimate puts this formula's other structure higher. It rests on a stored DFT result in our DFT code's r²SCAN+rVV10, shifted by a fit to the scale of our DFT code's r²SCAN. Only the shift depends on a structure that a learned potential relaxed.", "At its size, the gap in r²SCAN is typically 20 to 40% too narrow, by our tests, and can be under half the real one."]}, "run_times": {"this_property": ["Our DFT code, r²SCAN single point (6 atoms, 384 k-points): 15 s on 4 vCPUs (AMD EPYC).", "Our DFT code, r²SCAN single point, 26 runs: from 11 s (6 atoms, 384 k-points) to 34 s (12 atoms, 192 k-points) on 16 vCPUs (AMD EPYC), summing to 7.9 min.", "Our DFT code, r²SCAN DFPT permittivity and Born charges with their ground state (6 atoms, 200 k-points, 1,600-point k-mesh for the density and further k-points of its own for the field's response): 59 s on 16 vCPUs (AMD EPYC).", "phonopy, phonon spectrum and thermal properties from given force constants (6 atoms): 2 s on 4 vCPUs (Intel Xeon).", "phonopy, phonon density of states from given force constants (6 atoms): 2 s on 4 vCPUs (Intel Xeon).", "Together these used 2.4 vCPU-hours."]}}